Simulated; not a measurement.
{"formula": "K6NiSi2O8", "space_group": "P-1", "property": "relaxed structure and formation energy", "method": {"name": "r²SCAN+U (U = 2.4 eV on Ni)", "program": "dft", "known_error": "On oxides and halides with a U in our tests, it missed measured formation enthalpies by 0.03 eV per atom and volumes by 1% on average. Its competing phases and elements may have used any of our builds. Put on one zero, their energies agreed within 0.13 meV per atom in nine of ten, but about one magnetic run in fifty ended in another state."}, "notes": ["A learned potential took the relaxation's first steps, and DFT finished it. No distortion of lower symmetry was looked for, except any that an order of spins or orbitals brings, so the crystal may be unstable against one.", "The hull is built from a list of measured and predicted phases of these elements, in the same method. Most of those were relaxed by a learned potential and then loosely by DFT, which in a few left the potential's cell as it was.", "The energies of the metals with a U, and of O₂, F₂ and Cl₂, each have a shift that is fitted to measured formation enthalpies.", "A label such as K1 counts that element's sites, in the structure's order.", "The formation energy is relative to bcc K, Ni's fitted energy, diamond Si and O₂'s fitted energy.", "Our list of phases has no other structure of this formula, so none was compared.", "In a compound of low-spin Fe, Co or Ni without moments, the gap in r²SCAN+U can be too wide as well as too narrow."], "values": {"formation_energy_eV_per_atom": -2.27, "energy_above_hull_meV_per_atom": 27, "band_gap_eV": 2.86, "gap_is_direct": true, "least_direct_gap_eV": 2.86, "density_g_per_cm3": 2.78, "volume_Å3_per_atom": 16.75, "magnetic_order": "none", "dimensions_of_bonding": 3, "is_polar": false, "nearest_neighbours_Å": {"Si–O": 1.62, "Ni–O": 1.9, "K–O": 2.6}, "neighbours": {"K1 and K3": "6 O at 2.60 to 3.09 Å", "K2": "6 O at 2.71 to 3.10 Å [1 more O at 3.34 Å]", "Ni": "4 O at 1.90 Å [NiO₄ square, angles 81 to 99°]", "Si": "4 O (2 at 1.62 and 2 at 1.67 Å) [SiO₄ tetrahedron, angles 96 to 113°]", "O1": "1 Si at 1.67 Å, 1 Ni at 1.90 Å (Si–O–Ni 91°) and 4 K at 2.62 to 3.00 Å", "O2": "1 Si at 1.62 Å and 6 K at 2.72 to 3.10 Å", "O3": "1 Si at 1.67 Å, 1 Ni at 1.90 Å (Si–O–Ni 91°) and 3 K (1 at 2.60, 1 at 2.78 and 1 at 2.89 Å)", "O4": "1 Si at 1.62 Å and 5 K at 2.63 to 2.79 Å"}, "shortest_distances_of_other_pairs_Å": {"Ni–Si": 2.55, "K–Ni": 3.13, "K–Si": 3.25, "K–K": 3.29}, "lowest_mixture_of_other_formulas": [{"formula": "K6Si2O7", "space_group": "P2_1/c", "share_of_atoms": 0.882, "formation_energy_eV_per_atom": -2.438, "structure_is_from": "the Materials Project"}, {"formula": "NiO", "space_group": "Fm-3m", "share_of_atoms": 0.118, "formation_energy_eV_per_atom": -1.234, "structure_is_from": "the Materials Project"}], "energy_above_that_mixture_meV_per_atom": 27}, "structure": {"cell": {"a": 6.167, "b": 6.663, "c": 7.437, "alpha": 83.86, "beta": 87.76, "gamma": 69.6}, "sites": [["K", "2i", 0.2011, 0.1955, 0.5261], ["K", "2i", 0.2729, 0.3077, 0.0533], ["K", "2i", 0.3428, 0.6662, 0.3366], ["Ni", "1a", 0, 0, 0], ["Si", "2i", 0.2181, 0.7433, 0.7699], ["O", "2i", 0.02, 0.0374, 0.2473], ["O", "2i", 0.1684, 0.5364, 0.7104], ["O", "2i", 0.2466, 0.734, 0.993], ["O", "2i", 0.4367, 0.7785, 0.6614]], "relaxed_in": "r²SCAN+U (U = 2.4 eV on Ni)", "before_relaxation": {"source": "a guess, made by putting other elements into another crystal's structure, and relaxing or resizing it with learned potentials", "space_group": "P-1", "cell": {"a": 6.197, "b": 6.661, "c": 7.464, "alpha": 83.25, "beta": 86.81, "gamma": 69.12}, "sites": [["K", "2i", 0.1965, 0.1993, 0.5277], ["K", "2i", 0.2726, 0.3114, 0.061], ["K", "2i", 0.3507, 0.6722, 0.3341], ["Ni", "1a", 0, 0, 0], ["Si", "2i", 0.2174, 0.7428, 0.769], ["O", "2i", 0.021, 0.0366, 0.2467], ["O", "2i", 0.1666, 0.5363, 0.7117], ["O", "2i", 0.2457, 0.732, 0.9915], ["O", "2i", 0.4359, 0.778, 0.6592]]}}, "notes_on_the_results": {"notes": ["Through its 4 O, Ni shares edges with 2 Si. Through its 4 O, Si shares an edge with 1 Ni. That count leaves out K.", "The relaxed crystal is itself among the listed phases, one built by analogy with a form of Cs₆NiSi₂O₈.", "This is the lowest state found from five collinear starts. With the two compared states relaxed and with the full k-points, this state lies 169 meV per Ni below parallel spins.", "Occupations of the d shells' natural orbitals, out of 1 for each spin, with U = 2.4 eV on Ni: Ni, 1.00 × 3, 0.92, 0.36 in both spins.", "A run that starts from free atoms' orbitals, with high parallel spins, ends instead in another insulating state with moments of 1.6 μB. That lies 12 meV per atom above the lowest state that a search of the orbitals finds, with both on a starting guess that a learned potential had relaxed and DFT hadn't.", "The band gap is direct, at Γ. The valence bands are as high at the zone-boundary point k = (0.5, 0.5, 0), to within 0.01 eV. Here k is in the reciprocal axes of the conventional cell."]}, "run_times": {"relaxation_and_ground_state": ["The learned potential PET-OMat, first guess at the structure, which DFT may not use (17 atoms): 18 s on 4 vCPUs (AMD EPYC).", "r²SCAN+U single point, 16 runs: from 5 s (17 atoms, 36 k-points, spin-polarised) to 78 s (34 atoms, 80 k-points, spin-polarised) on 16 vCPUs, summing to 6.5 min.", "r²SCAN+U single point (17 atoms, 36 k-points, light settings): 16 s on 4 vCPUs (Intel Xeon).", "r²SCAN+U search for the lowest filling of the orbitals (17 atoms, 8 k-points, spin-polarised, light settings): 4.2 min on 4 vCPUs (Intel Xeon).", "r²SCAN+U relaxation, 4 runs: from 6 s (17 atoms, 36 k-points, 6 steps) to 57 s (34 atoms, 18 k-points, spin-polarised, 7 steps) on 16 vCPUs, summing to 1.9 min.", "r²SCAN+U single point with band energies, 2 runs (17 atoms, 144 k-points): 11 s (bands at 155 k-points) and 26 s (bands at 31 k-points) on 16 vCPUs.", "Together these used 2.7 vCPU-hours."]}}